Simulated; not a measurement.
{"formula": "NaI·2H2O", "space_group": "P-1", "property": "infrared spectrum", "method": {"name": "r²SCAN+rVV10, from the harmonic vibrations at Γ and the Born charges, with the response to a field in r²SCAN", "program": "dft", "known_error": "In our tests of r²SCAN on 200 measured infrared and Raman lines of 41 crystals, half of the frequencies were within 1.6% and nine in ten within 7%, soft ones worst, but no intensity was compared with a measurement."}, "notes": ["By symmetry, the optical modes are 24Ag, seen in Raman spectra alone; and 21Au, seen in infrared spectra alone.", "Only a few kinds of bond are examined in naming a mode's motion, so it may also stretch others.", "The lines are at their harmonic, transverse frequencies. Stability away from Γ wasn't calculated. Intensities are areas, averaged over directions and for a mole of the formula as it's written. A relative one has the largest as 100, and is null where symmetry forbids the line. Only the main shares of the kinetic energy are given.", "Harmonic stretches of bonds to H lie several per cent above the real ones.", "The values leave out spin–orbit coupling.", "The remaining notes are on the crystal's structure and ground state.", "The gap in r²SCAN+rVV10 is typically 20 to 30% too narrow, by our tests.", "With spin–orbit coupling a gap in r²SCAN+rVV10 is usually too narrow, so it needn't be nearer the real one than the gap without."], "structure": {"cell": {"a": 5.857, "b": 7.066, "c": 7.076, "alpha": 109.6, "beta": 98.53, "gamma": 114.44}, "sites": [["Na", "2i", 0.1815, 0.3588, 0.0176], ["O", "2i", 0.2172, 0.7195, 0.2126], ["O", "2i", 0.3802, 0.5133, 0.7894], ["H", "2i", 0.2049, 0.7603, 0.3552], ["H", "2i", 0.2862, 0.3893, 0.6453], ["H", "2i", 0.34, 0.6322, 0.7825], ["H", "2i", 0.3861, 0.8458, 0.2298], ["I", "2i", 0.1318, 0.8768, 0.7223]], "relaxed_in": "r²SCAN+rVV10", "starting_structure": "a measured one from the Crystallography Open Database"}, "values": {"infrared_active_lines": 21, "strongest_line_cm-1": 3585, "its_intensity_km_per_mol": 1517, "total_intensity_km_per_mol": 5238, "highest_polar_longitudinal_frequency_cm-1": 3657, "lines": [{"frequency_cm-1": 45, "symmetry": "Ag", "relative_intensity": null, "raman_active": true, "kinetic_energy": "I 91%"}, {"frequency_cm-1": 57, "symmetry": "Ag", "relative_intensity": null, "raman_active": true, "kinetic_energy": "I 89%"}, {"frequency_cm-1": 64, "symmetry": "Ag", "relative_intensity": null, "raman_active": true, "kinetic_energy": "I 94%"}, {"frequency_cm-1": 79, "symmetry": "Au", "relative_intensity": 1, "raman_active": false, "kinetic_energy": "O 36%, Na 32%, I 28%"}, {"frequency_cm-1": 89, "symmetry": "Ag", "relative_intensity": null, "raman_active": true, "kinetic_energy": "O 47%, Na 38%", "motion": "shifts H₂O groups"}, {"frequency_cm-1": 100, "symmetry": "Au", "relative_intensity": 2, "raman_active": false, "kinetic_energy": "Na 38%, O 31%, I 28%"}, {"frequency_cm-1": 106, "symmetry": "Au", "relative_intensity": 2, "raman_active": false, "kinetic_energy": "Na 43%, O 29%, I 25%"}, {"frequency_cm-1": 126, "symmetry": "Ag", "relative_intensity": null, "raman_active": true, "kinetic_energy": "O 53%, Na 37%", "motion": "shifts H₂O groups"}, {"frequency_cm-1": 132, "symmetry": "Ag", "relative_intensity": null, "raman_active": true, "kinetic_energy": "O 67%", "motion": "shifts H₂O groups"}, {"frequency_cm-1": 141, "symmetry": "Au", "relative_intensity": 0, "raman_active": false, "kinetic_energy": "O 73%, H 18%", "motion": "shifts H₂O groups"}, {"frequency_cm-1": 150, "symmetry": "Ag", "relative_intensity": null, "raman_active": true, "kinetic_energy": "O 49%, Na 41%", "motion": "shifts H₂O groups"}, {"frequency_cm-1": 163, "symmetry": "Au", "relative_intensity": 1, "raman_active": false, "kinetic_energy": "O 75%", "motion": "shifts H₂O groups"}, {"frequency_cm-1": 166, "symmetry": "Ag", "relative_intensity": null, "raman_active": true, "kinetic_energy": "O 64%, Na 22%", "motion": "shifts H₂O groups"}, {"frequency_cm-1": 189, "symmetry": "Ag", "relative_intensity": null, "raman_active": true, "kinetic_energy": "O 58%, Na 36%", "motion": "shifts H₂O groups"}, {"frequency_cm-1": 208, "symmetry": "Au", "relative_intensity": 2, "raman_active": false, "kinetic_energy": "O 50%, Na 44%"}, {"frequency_cm-1": 217, "symmetry": "Au", "relative_intensity": 2, "raman_active": false, "kinetic_energy": "O 83%", "motion": "shifts H₂O groups"}, {"frequency_cm-1": 217, "symmetry": "Ag", "relative_intensity": null, "raman_active": true, "kinetic_energy": "O 60%, Na 35%", "motion": "shifts H₂O groups"}, {"frequency_cm-1": 237, "symmetry": "Au", "relative_intensity": 1, "raman_active": false, "kinetic_energy": "O 53%, Na 39%", "motion": "shifts H₂O groups"}, {"frequency_cm-1": 251, "symmetry": "Ag", "relative_intensity": null, "raman_active": true, "kinetic_energy": "O 69%, Na 23%", "motion": "shifts H₂O groups"}, {"frequency_cm-1": 279, "symmetry": "Ag", "relative_intensity": null, "raman_active": true, "kinetic_energy": "O 51%, Na 42%", "motion": "shifts H₂O groups"}, {"frequency_cm-1": 282, "symmetry": "Au", "relative_intensity": 1, "raman_active": false, "kinetic_energy": "Na 48%, O 45%"}, {"frequency_cm-1": 384, "symmetry": "Ag", "relative_intensity": null, "raman_active": true, "kinetic_energy": "H 90%", "motion": "turns H₂O groups"}, {"frequency_cm-1": 408, "symmetry": "Au", "relative_intensity": 10, "raman_active": false, "kinetic_energy": "H 86%", "motion": "turns H₂O groups"}, {"frequency_cm-1": 442, "symmetry": "Ag", "relative_intensity": null, "raman_active": true, "kinetic_energy": "H 94%", "motion": "turns H₂O groups"}, {"frequency_cm-1": 461, "symmetry": "Au", "relative_intensity": 6, "raman_active": false, "kinetic_energy": "H 94%", "motion": "turns H₂O groups"}, {"frequency_cm-1": 470, "symmetry": "Au", "relative_intensity": 12, "raman_active": false, "kinetic_energy": "H 95%", "motion": "turns H₂O groups"}, {"frequency_cm-1": 487, "symmetry": "Ag", "relative_intensity": null, "raman_active": true, "kinetic_energy": "H 96%", "motion": "turns H₂O groups"}, {"frequency_cm-1": 520, "symmetry": "Ag", "relative_intensity": null, "raman_active": true, "kinetic_energy": "H 98%", "motion": "turns H₂O groups"}, {"frequency_cm-1": 529, "symmetry": "Au", "relative_intensity": 6, "raman_active": false, "kinetic_energy": "H 97%", "motion": "turns H₂O groups"}, {"frequency_cm-1": 563, "symmetry": "Ag", "relative_intensity": null, "raman_active": true, "kinetic_energy": "H 94%", "motion": "turns H₂O groups"}, {"frequency_cm-1": 590, "symmetry": "Au", "relative_intensity": 14, "raman_active": false, "kinetic_energy": "H 94%", "motion": "turns H₂O groups"}, {"frequency_cm-1": 604, "symmetry": "Au", "relative_intensity": 7, "raman_active": false, "kinetic_energy": "H 92%", "motion": "turns H₂O groups"}, {"frequency_cm-1": 633, "symmetry": "Ag", "relative_intensity": null, "raman_active": true, "kinetic_energy": "H 92%", "motion": "turns H₂O groups"}, {"frequency_cm-1": 1611, "symmetry": "Au", "relative_intensity": 10, "raman_active": false, "kinetic_energy": "H 93%", "motion": "bends H₂O groups"}, {"frequency_cm-1": 1627, "symmetry": "Ag", "relative_intensity": null, "raman_active": true, "kinetic_energy": "H 93%", "motion": "bends H₂O groups"}, {"frequency_cm-1": 1630, "symmetry": "Au", "relative_intensity": 8, "raman_active": false, "kinetic_energy": "H 93%", "motion": "bends H₂O groups"}, {"frequency_cm-1": 1642, "symmetry": "Ag", "relative_intensity": null, "raman_active": true, "kinetic_energy": "H 93%", "motion": "bends H₂O groups"}, {"frequency_cm-1": 3525, "symmetry": "Au", "relative_intensity": 39, "raman_active": false, "kinetic_energy": "H 96%", "motion": "stretches O–H symmetrically"}, {"frequency_cm-1": 3527, "symmetry": "Ag", "relative_intensity": null, "raman_active": true, "kinetic_energy": "H 96%", "motion": "stretches O–H symmetrically"}, {"frequency_cm-1": 3534, "symmetry": "Au", "relative_intensity": 64, "raman_active": false, "kinetic_energy": "H 95%", "motion": "stretches O–H"}, {"frequency_cm-1": 3546, "symmetry": "Ag", "relative_intensity": null, "raman_active": true, "kinetic_energy": "H 95%", "motion": "stretches O–H"}, {"frequency_cm-1": 3572, "symmetry": "Ag", "relative_intensity": null, "raman_active": true, "kinetic_energy": "H 93%", "motion": "stretches O–H antisymmetrically"}, {"frequency_cm-1": 3585, "symmetry": "Au", "relative_intensity": 100, "raman_active": false, "kinetic_energy": "H 93%", "motion": "stretches O–H antisymmetrically"}, {"frequency_cm-1": 3623, "symmetry": "Ag", "relative_intensity": null, "raman_active": true, "kinetic_energy": "H 94%", "motion": "stretches O–H"}, {"frequency_cm-1": 3635, "symmetry": "Au", "relative_intensity": 57, "raman_active": false, "kinetic_energy": "H 93%", "motion": "stretches O–H antisymmetrically"}]}, "ground_state": {"method": "r²SCAN+rVV10", "program": "dft", "energy_above_hull_meV_per_atom": 0, "magnetic_order": "none"}, "notes_on_the_results": {"notes": ["The Born charges, as means over directions and each element's atoms, are 1.12 for Na, −1.10 for O, 0.53 for H and −1.05 for I. A line's dipole needn't follow from the mean Born charges, since their principal values run from −1.54 to −0.76 for O and from 0.20 to 1.08 for H."]}, "run_times": {"this_property": ["r²SCAN+rVV10 finite-difference Γ-point phonons with their ground state (16 atoms, 48 k-points): 1.8 min on 16 vCPUs (AMD EPYC).", "r²SCAN DFPT permittivity and Born charges with their ground state (16 atoms, 48 k-points, further k-points of its own for the field's response): 15 s on 16 vCPUs (AMD EPYC).", "Together these used 32 vCPU-minutes."]}}